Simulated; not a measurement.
{"formula": "Cs2US2Cl4", "space_group": "C2/m", "property": "spin–orbit splittings at the band edges", "method": {"name": "r²SCAN with spin–orbit coupling", "program": "dft", "known_error": "In our tests on 11 semiconductors with no atom heavier than tellurium, r²SCAN's split-off energies were typically 5% under the measured ones (in Carrier and Wei, arXiv:cond-mat/0403409), while its gaps are usually too narrow, and its spin splittings have had only one test against measurement (Sakano et al., arXiv:1205.3005)."}, "notes": ["The bands, and so the gap, were made self-consistent with spin–orbit coupling, with no atom moved.", "The crystal has an inversion, which with time reversal keeps every level twofold, so no band's spins are split.", "Coordinates of k are in the reciprocal axes of the conventional cell.", "The remaining notes are on the crystal's structure and ground state.", "Where empty 5f levels set the gap, that in r²SCAN+rVV10 can be far narrower than a hybrid functional's, and we haven't tested it against measurement.", "With spin–orbit coupling a gap in r²SCAN+rVV10 is usually too narrow, so it needn't be nearer the real one than the gap without."], "structure": {"cell": {"a": 12.558, "b": 7.398, "c": 5.981, "beta": 90.61}, "sites": [["Cs", "4i", 0.3337, 0, 0.7347], ["U", "2a", 0, 0, 0], ["S", "4i", 0.153, 0, 0.2305], ["Cl", "8j", 0.0853, 0.2535, 0.7595]], "relaxed_in": "r²SCAN+rVV10", "starting_structure": "a calculated one, made by putting other elements into a structure from the Materials Project or the Crystallography Open Database and relaxing it with the learned potential PET-OMat"}, "values": {"r²SCAN_gap_without_the_coupling_eV": 1.45, "r²SCAN_gap_with_the_coupling_eV": 1.11, "valence_top_at": "zone-boundary point k = (1, 0, 0)", "conduction_bottom_at": "zone-boundary point k = (0.5, 0.5, 0)", "valence_spin_splitting_meV": 0, "valence_spin_splitting_coefficient_α_eV_Å": 0, "conduction_spin_splitting_meV": 0, "conduction_spin_splitting_coefficient_α_eV_Å": 0}, "ground_state": {"method": "r²SCAN+rVV10", "program": "dft", "energy_above_hull_meV_per_atom": 103, "magnetic_order": "none"}, "notes_on_the_results": {"notes": ["Without the coupling, neither edge is a threefold level that lies clear of the other bands, so no split-off energy is given."]}, "run_times": {"this_property": ["r²SCAN single point, 2 runs (9 atoms): 11 s (30 k-points) and 18 s (150 k-points) on 4 vCPUs (Intel Xeon).", "r²SCAN single point with band energies, 2 runs (9 atoms, 30 k-points): 11 s (bands at 42 k-points) and 25 s (bands at 78 k-points) on 4 vCPUs (Intel Xeon).", "r²SCAN+SOC single point with band energies (9 atoms, 30 k-points, with a search for the band edges over many further k-points): 11 s on 16 vCPUs (Intel Xeon).", "Together these used 7.3 vCPU-minutes."]}}